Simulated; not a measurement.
{"formula": "SrSn3S4", "space_group": "Pm", "property": "orbital make-up of the electronic states", "method": {"name": "r²SCAN+rVV10, with Löwdin's projections of the states", "program": "our DFT code", "known_error": "In our tests on 61 crystals, our DFT code and VASP agreed within 0.05 eV on a centre and 1 point on a share nine times in ten, but another choice of orbitals often changes a share by 10 to 60% of itself, and typically moves a centre by 0.1 eV, or by 0.3 for an early metal's d and 0.7 for a metal's p."}, "notes": ["Our DFT code projects the states on free atoms' orbitals, made orthogonal by Löwdin's method, and our own script averages over energy, so counts and shares are approximate.", "A shell's centre is the mean energy of the middle 80% of its filled states, over all its element's atoms, and its marks are the means around their 10% and 90% points. Its count includes its share of the bonds, so a formally empty shell has one too.", "Energies are from the valence-band top, and states are counted down to −17 eV. A shell may have gaps between its marks, so its centre is a mean and needn't be a level. Weight in a distant band can pull a mark far out, and the centre too.", "The shares of the highest filled and the lowest empty state are means over any states that are degenerate with them. Those within 0.3 eV can differ, since a flatter band nearby can outweigh that state.", "The rest of the states lies in shells that aren't named, such as most elements' outer s, or in no orbital, as between the atoms. Most metals' empty p shells aren't projected on, so their neighbours' counts and shares take in part of that weight.", "The empty d shell of Sr is projected on for the shares, and not for the counts.", "The d shell of Sr is wide enough to take in part of the neighbours' states, so its weight in the filled states can be too high.", "These states are calculated without spin–orbit coupling, which would split Sn 5p.", "The remaining notes are on the crystal's structure and ground state.", "The gap in r²SCAN+rVV10 is typically 20 to 30% too narrow, by our tests."], "caution": "The crystal's structure or ground state is in some doubt; see the notes after the results.", "structure": {"cell": {"a": 6.173, "b": 4.136, "c": 8.288, "beta": 111.85}, "sites": [["Sr", "1a", 0, 0, 0], ["Sn", "1a", 0.4465, 0, 0.5066], ["Sn", "1b", 0.4094, 0.5, -0.0634], ["Sn", "1b", 0.8704, 0.5, 0.4354], ["S", "1a", 0.116, 0, 0.6371], ["S", "1a", 0.6066, 0, 0.1368], ["S", "1b", 0.1704, 0.5, 0.2889], ["S", "1b", 0.6764, 0.5, 0.776]], "relaxed_in": "r²SCAN+rVV10", "starting_structure": "a calculated one from the Alexandria database"}, "values": {"filled_shells": {"Sn 5s": {"electrons_per_atom": 1.8, "centre_eV": -5.62, "lower_mark_eV": -9.7, "upper_mark_eV": -0.8}, "Sn 5p": {"electrons_per_atom": 1.8, "centre_eV": null, "lower_mark_eV": null, "upper_mark_eV": -1.1}, "S 3p": {"electrons_per_atom": 4.8, "centre_eV": -2.87, "lower_mark_eV": -5.8, "upper_mark_eV": -1.0}}, "shares_within_0.3_eV_of_the_valence_band_top_percent": {"S 3p": 51, "Sn 5s": 26, "Sn 5p": 15, "Sr 4d": 3, "the rest": 5}, "shares_within_0.3_eV_of_the_conduction_band_bottom_percent": {"Sn 5p": 65, "S 3p": 9, "Sn 5s": 4, "Sr 4d": 3, "the rest": 19}, "shares_of_the_highest_filled_state_percent": {"S 3p": 50, "Sn 5s": 26, "Sn 5p": 15, "Sr 4d": 3, "the rest": 5}, "shares_of_the_lowest_empty_state_percent": {"Sn 5p": 64, "S 3p": 6, "Sn 5s": 4, "Sr 4d": 3, "the rest": 23}}, "ground_state": {"method": "r²SCAN+rVV10", "program": "our DFT code", "energy_above_hull_meV_per_atom": 39, "magnetic_order": "none"}, "notes_on_the_results": {"notes": ["Part of Sn 5p lies far down, among the s bands, which pull its lower mark down to −12.8 eV, and can pull its centre too, which comes out at −4.37 eV, so neither is given as a value.", "The remaining notes are on the crystal's structure and ground state.", "The crystal's relaxation moved far from the starting structure.", "Another structure of this formula, one from OQMD in space group Pm too but with its atoms arranged differently, lies 6 meV per atom below the crystal."]}, "run_times": {"this_property": ["Our DFT code, r²SCAN+rVV10 single point with density of states, 2 runs (8 atoms, 120 k-points, 1,120-point k-mesh for the density of states): 33 to 38 s each on 16 vCPUs (AMD EPYC).", "Of these, the runs added for the analysis of the shells (methods run: r²SCAN+rVV10) used 8.8 vCPU-minutes.", "Of these, the runs added for the analysis of the band edges (methods run: r²SCAN+rVV10) used 10 vCPU-minutes.", "A calculation may also rest on runs that weren't added for it."]}}